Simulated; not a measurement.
{"formula": "Tl3MoF7", "space_group": "Cm", "property": "band gap", "method": {"name": "HSE06, without phonons or spin–orbit coupling", "program": "dft", "known_error": "In our one test on a magnet of a 4d or 5d metal HSE06's gap was about 2 eV wider than the measured one, and in 44 magnetic insulators of 3d metals it missed by 0.7 eV on average."}, "notes": ["The least direct gap is taken within one spin.", "Spin–orbit coupling, which is left out, may narrow this gap.", "In our tests on 202 insulators with thallium, it took 0.15 eV off the gap in the median, and up to 1.0.", "Excitations within a partly filled d shell can absorb light far below this gap.", "An atomic sphere holds only a third to three quarters of a 4d or 5d ion's spin.", "Coordinates of k are in the reciprocal axes of the conventional cell.", "The remaining notes are on the crystal's structure and ground state.", "The gap in r²SCAN+U may be too narrow, but a U on Mo or W can also open a gap in a crystal that is really a metal.", "r²SCAN+U can choose the wrong magnetic order, or give one to a crystal that really has none."], "caution": "The crystal's structure or ground state is in some doubt; see the notes after the results.", "values": {"band_gap_eV": 2.94, "gap_type": "indirect", "valence_top_at": "zone-boundary point k = (0, 0, 0.5)", "conduction_bottom_at": "zone-boundary point k = (1, 0, −0.5)", "least_direct_gap_eV": 3.11, "least_direct_gap_at": "zone-boundary point k = (1, 0, −0.5)", "band_gap_with_spin_orbit_eV": null, "sizes_of_the_largest_moments_within_atomic_spheres_μB": {"Mo": 1.16}}, "structure": {"cell": {"a": 8.943, "b": 8.338, "c": 6.918, "beta": 127.79}, "sites": [["Tl", "2a", 0, 0, 0], ["Tl", "4b", 0.0115, 0.2661, 0.5783], ["Mo", "2a", 0.5547, 0, 0.1303], ["F", "2a", 0.3827, 0, 0.2315], ["F", "2a", 0.7245, 0, 1.0301], ["F", "2a", 0.8006, 0, 0.4823], ["F", "4b", 0.1171, 0.2706, 0.2609], ["F", "4b", 0.3815, 0.1448, 0.8443]], "relaxed_in": "r²SCAN+U (U = 2.7 eV on Mo)", "starting_structure": "a calculated one from the Alexandria database"}, "ground_state": {"method": "r²SCAN+U", "program": "dft", "energy_above_hull_meV_per_atom": 13, "band_gap_eV": 2.66, "band_gap_with_spin_orbit_eV": 2.55, "magnetic_order": "ferromagnetic", "kind_of_order_is_decided_in_this_method": false}, "notes_on_the_results": {"notes": ["Both edges belong to the majority spin.", "HSE06 with spin–orbit coupling isn't set up here for magnets. The change that the coupling makes in r²SCAN+U would leave a gap of 2.83 eV, but what it does to this partly filled shell there needn't hold in HSE06.", "The remaining notes are on the crystal's structure and ground state.", "The magnetic order is undecided, since the lowest states are too close to rank with confidence.", "The gap depends on the order: in r²SCAN+U and on the same k-points, another state, with opposed spins and no net moment, has a gap that is 0.22 eV wider."]}, "run_times": {"this_property": ["HSE06 single point with band energies, 2 runs (11 atoms, 36 k-points, bands at 4 k-points, spin-polarised): 34 to 41 s each on 16 vCPUs (AMD EPYC).", "PBEsol+U single point, 2 runs (11 atoms, 16 k-points, spin-polarised): 7 to 8 s each on 4 vCPUs (AMD EPYC).", "PBEsol+U search for the lowest filling of the orbitals (11 atoms, 16 k-points, spin-polarised, light settings): 17 s on 4 vCPUs (AMD EPYC).", "Together these used 22 vCPU-minutes."]}}